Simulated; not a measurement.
{"formula": "Y2O3", "space_group": "P-3m1", "property": "point defect", "of": {"defect": "interstitial O"}, "method": {"name": "DD-RSH-CAM supercell at one k-point, with the atoms held where r²SCAN left them after a search in PBEsol, and corrected for its size", "program": "VASP 6.6.1, with our DFT code for the band gap and the permittivities, and pydefect 0.10.1 for the correction", "known_error": "This sort of defect wasn't checked systematically, but donors' levels deeper than 0.1 eV were 0.4 eV from measured ones on average, and anion vacancies' 0.2 eV."}, "notes": ["Charges from +2 to −2 were calculated, in a supercell of 70 atoms whose images lie 9.7 Å apart. There, at one mean-value k-point, away from Γ, VASP relaxed 21 defect structures with PBEsol, and then, with r²SCAN, the best at each charge that the defect held. A relaxation stops, often at its first step in the second functional, once it is predicted to gain under 4 meV more in the first or 8 meV in the second, and that gain is counted. One that runs out of steps may have up to 50 meV left. The size correction (after Kumagai and Oba) uses a static permittivity of 18.7 to 19.1 by axis.", "Only its likeliest places were calculated, so a lower one may have been missed. Only the nearest neighbours are listed, so longer bonds may be left out.", "The remaining notes are on the crystal's structure and ground state.", "The gap in r²SCAN is typically 20 to 30% too narrow, by our tests."], "caution": "Some of these results are doubtful; see the notes after them.", "structure": {"cell": {"a": 3.656, "c": 5.847}, "sites": [["Y", "2d", "1/3", "2/3", 0.2492], ["O", "1a", 0, 0, 0], ["O", "2d", "1/3", "2/3", 0.6467]], "relaxed_in": "r²SCAN", "starting_structure": "a calculated one from the Open Quantum Materials Database"}, "values": {"host_band_gap_eV": 7.01, "stable_charges": [2, 0, -2], "transition_levels": [{"charges": "+2/0", "above_valence_band_eV": 0.81, "below_conduction_band_eV": 6.2}, {"charges": "0/-2", "above_valence_band_eV": 3.62, "below_conduction_band_eV": 3.39}]}, "ground_state": {"method": "r²SCAN", "program": "our DFT code", "energy_above_hull_meV_per_atom": 55, "magnetic_order": "none"}, "notes_on_the_results": {"notes": ["VASP then ran DD-RSH-CAM on six of the defect's structures and on the perfect cell, with the atoms held. Those are the states that were stable in r²SCAN or might become so, and the hybrid hasn't tested any other charge. The valence-band top is the perfect cell's highest level, moved by r²SCAN's step from its k-point to the true top, and the gap of 7.0 eV is DD-RSH-CAM's by our DFT code. DD-RSH-CAM's share of exact exchange falls from 100% at short range to 24% at long range, which is the inverse of the crystal's electronic permittivity, and is half way between at 0.3 Å.", "As the Fermi level rises through the gap, the defect's charge goes from +2 to 0, then −2. (+2/0) lies 0.81 eV above the valence-band top and 6.20 eV below the conduction-band bottom. It takes more than one electron at once (negative U), and there the charge +1 lies 0.32 eV higher. (0/−2) lies 3.62 eV above the valence-band top and 3.39 eV below the conduction-band bottom. It takes more than one electron at once (negative U), and there the charge −1 lies 0.35 eV higher.", "Counting from the valence-band top, the study from r²SCAN's energies, in HSE06's gap of 5.7 eV, has (+2/0) at 0.02 eV; (0/−2) at 2.59 eV. That puts (+2/0) 5.72 eV and (0/−2) 3.16 eV below HSE06's conduction-band bottom.", "At a charge of −2, it has 6 Y at 2.38 to 2.41 Å and 6 O at 2.48 Å. At a charge of 0, it has 1 O at 1.48 Å, and one O atom has moved 0.7 Å away from it. At a charge of +2, it has 2 O at 1.48 to 1.55 Å.", "At a charge of +2, DD-RSH-CAM leaves a force of 2.3 eV/Å, net of any in the perfect cell, on an atom, so that state might gain up to some tenths of an eV by relaxing.", "In the study in r²SCAN, the last hole at a charge of +2 is bound hardly more deeply, if at all, than one that traps itself in the perfect crystal, which gains 0.33 eV with its self-interaction avoided. So it may belong or pass to the host, and that charge may not be stable. In our tests on nine oxides of Zn, Cd or main-group metals, DD-RSH-CAM's gap was always wider than the measured one, by 0.7 eV on average. So this gap may be too wide, and levels may lie nearer one edge or both than is given.", "The remaining notes are on the crystal's structure and ground state.", "The crystal lies 55 meV per atom above another structure of this formula, a measured one (COD 1513300) in space group Ia-3."]}, "run_times": {"this_property": ["Our DFT code, r²SCAN DFPT permittivity and Born charges with their ground state (5 atoms, 196 k-points, further k-points of its own for the field's response): 10 s on 4 vCPUs (Intel Xeon Platinum 8488C).", "Our DFT code, RPA@r²SCAN dielectric matrix at one q-point with its ground state (5 atoms, 9 k-points, 607 empty bands, 150 eV screening cutoff): 4 s on 4 vCPUs (AMD EPYC).", "Our DFT code, DD-RSH-CAM single point (5 atoms, 100 k-points): 10 s on 16 vCPUs (AMD EPYC).", "Our DFT code, DD-RSH-CAM's screened stand-in single point with band energies (5 atoms, 100 k-points, bands at 2 k-points): 15 s on 16 vCPUs (AMD EPYC).", "Our DFT code, r²SCAN single point (5 atoms, 196 k-points): 2 s on 4 vCPUs (AMD EPYC 9R45).", "Our DFT code, HSE06 single point with band energies (5 atoms, 100 k-points, bands at 2 k-points): 12 s on 16 vCPUs (AMD EPYC).", "Our DFT code, r²SCAN single point with band energies (5 atoms, 320 k-points, bands at 4 k-points): 6 s on 4 vCPUs (AMD EPYC).", "Our DFT code, r²SCAN DFPT Γ-point phonons, permittivity and Born charges with their ground state (5 atoms, 196 k-points, further k-points of its own for the field's response): 24 s on 4 vCPUs (Intel Xeon Platinum 8175M).", "pydefect, finite-size charge corrections, 29 runs: 2 to 5 s each on 4 vCPUs, summing to 85 s.", "Its runs, timed or not, include those on the perfect crystal, and the semilocal search for the defect's structures."]}}